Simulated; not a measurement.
{"formula": "TlAg3HfTe4", "space_group": "P-43m", "property": "Bader charges", "method": {"name": "r²SCAN+rVV10, with Bader's analysis of the density", "program": "our DFT code", "known_error": "In our tests on over 100 crystals, our DFT code's and VASP's mean charges of an element differed by 0.01 e in the median, and by about 0.3 e at most, in perchlorates, where our DFT code's match a calculation with all the electrons."}, "notes": ["A Bader charge is not an oxidation state: in a salt it's usually smaller, and in an alloy it also counts how the atoms share the space.", "Our own script averages the atoms' charges, and gives any maximum of the density on a bond between two like atoms of a non-metal or metalloid to those atoms.", "The values leave out spin–orbit coupling.", "The remaining notes are on the crystal's structure and ground state.", "r²SCAN+rVV10 puts Cu's and Ag's filled d levels too high, so such a compound's gap is typically 0.6 to 1.1 eV too narrow, and can close.", "With spin–orbit coupling a gap in r²SCAN+rVV10 is usually too narrow, so it needn't be nearer the real one than the gap without."], "structure": {"cell": {"a": 6.764}, "sites": [["Tl", "1a", 0, 0, 0], ["Ag", "3c", 0, 0.5, 0.5], ["Hf", "1b", 0.5, 0.5, 0.5], ["Te", "4e", 0.2687, 0.2687, 0.2687]], "relaxed_in": "r²SCAN+rVV10", "starting_structure": "a calculated one from the Open Quantum Materials Database"}, "values": {"mean_charges_e": {"Tl": 0.51, "Ag": 0.13, "Hf": 1.7, "Te": -0.65}, "mean_basin_volumes_Å3": {"Tl": 36.3, "Ag": 26.8, "Hf": 16.7, "Te": 43.8}}, "ground_state": {"method": "r²SCAN+rVV10", "program": "our DFT code", "energy_above_hull_meV_per_atom": 118, "magnetic_order": "none"}, "run_times": {"this_property": ["Our DFT code, r²SCAN+rVV10 single point with Bader charges (9 atoms, 128 k-points): 34 s on 4 vCPUs (Intel Xeon)."]}}